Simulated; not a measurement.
{"formula": "Zr3Mo", "space_group": "P4/mmm", "property": "optical response and colour of a metal", "method": {"name": "r²SCAN", "program": "dft", "known_error": "In our tests on 21 metals, its reflectance near 633 nm missed the measured one by 4 percentage points in the median, but by 19 to 28 in copper, TiN and AuAl₂, and in an earlier test by 38 in VN."}, "notes": ["The spectrum is that of independent particles, without local fields or spin–orbit coupling. The free electrons' damping isn't calculated, but taken as 0.1 eV. The transitions between bands are smeared by 0.1 eV, and their lifetimes, which would smooth peaks and dips, are left out.", "A reflectance is a flat surface's at normal incidence, and the colour is that of its mirror reflection in daylight. They and ε are means over polarisations. The film is free-standing and has that mean ε, and the sunlight is AM1.5G. The sphere is far smaller than the wavelength, and a value for a range is a mean over photon energy. The dip is the lowest clear local minimum from 390 to 750 nm, and its place is only rough.", "The lowest plasmon is taken as the first energy at which ε₁ rises through zero with an ε₂ under 2, or under 5 if that zero is sharp. The strongest peak of energy loss can lie far higher. Over 8 eV ε₁ often grazes zero, so the plasmon can be many eV wide, and another zero could have counted. Its energy hasn't been tested against measurement."], "caution": "The crystal's structure or ground state is in some doubt; see the notes after the results.", "structure": {"cell": {"a": 3.382, "c": 7.323}, "sites": [["Zr", "1a", 0, 0, 0], ["Zr", "2h", 0.5, 0.5, 0.2845], ["Mo", "1b", 0, 0, 0.5]], "relaxed_in": "r²SCAN", "starting_structure": "a calculated one from the Alexandria database"}, "values": {"unscreened_plasma_energy_of_free_electrons_eV": 5.57, "least_unscreened_plasma_energy_over_polarisations_eV": 4.44, "polarisation_of_plasmon_and_onset": "across c", "lowest_plasmon_eV": 11.96, "interband_onset_eV": null, "reflectance_percent": {"450 nm": 49, "550 nm": 52, "633 nm": 57, "650 nm": 57}, "permittivity_at_633_nm": {"ε1": -3.5, "ε2": 19}, "dip_in_reflectance": {"wavelength_nm": 470, "reflectance_percent": 49}, "interband_ε2": {"0.5 eV": 83, "0.75 eV": 66, "1 eV": 27, "1.25 eV": 24, "1.5 eV": 23, "2 eV": 18, "3 eV": 17, "5 eV": 9.7}, "plasmonic_quality_−ε1/ε2_at_633_nm": 0.18, "colour_CIELAB": {"L*": 78, "a*": 2, "b*": 4, "C*": 4}, "sunlight_absorbed_by_an_opaque_piece_percent": 37, "daylight_through_a_10_nm_film_percent": 25, "width_of_hyperbolic_range_eV": 0.0, "absorption_of_a_small_sphere_in_water_um2_per_um3": {"400 to 700 nm": 14, "700 to 1350 nm": 5.0}, "mean_interband_ε2_from_800_to_2500_nm": 43}, "ground_state": {"method": "r²SCAN", "program": "dft", "energy_above_hull_meV_per_atom": 98, "magnetic_order": "none"}, "notes_on_the_results": {"notes": ["The free electrons' plasma energy is 5.57 eV (6.1 across c and 4.4 along c). The plasmon is given for light polarised across c, where the crystal conducts best. That polarisation's ε₁ first rises through zero at 2.55 eV, but with an ε₂ of 15 that is too damped to count as a plasmon. The lowest zero that is sharp, or has little loss, is the plasmon at 11.96 eV.", "For light polarised across c, the ε₂ of the transitions between bands is already over 1 at 0.3 eV, the lowest energy that is looked at, so no onset is given. A clear window, in which it stays under 1 just above the plasmon, is looked for only where the plasmon lies under 5 eV.", "At 633 nm, depending on the polarisation, it reflects 58% across c and 54% along c, a contrast of 5 points by the unrounded values.", "The absorption of a small sphere of it in water has no strong, clear peak between 0.5 and 5 eV, but rises to 51 μm² per μm³ by 5 eV. The sphere's plasmon needs ε₁ near −3.5 and a small ε₂.", "From 2.00 eV to 2.55 eV, ε₁ is negative for one polarisation and positive for another, and that is the widest of several such stretches. But to count as hyperbolic it has to be larger in size than ε₂ in both, and no such range is 0.05 eV wide. Within that stretch it comes nearest at 2.16 eV, where ε is −3.1 + 16i across c and 3.0 + 20i along c.", "The remaining notes are on the crystal's structure and ground state.", "Another structure of this formula, one from Alexandria in space group Imm2, lies 38 meV per atom below the crystal."]}, "run_times": {"this_property": ["r²SCAN single point with independent-particle optics (4 atoms, 648 k-points, 324-point k-mesh for the optics, 72 bands, k·p interpolation between the k-points): 43 s on 4 vCPUs (Intel Xeon)."]}}